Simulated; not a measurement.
{"film": "amorphous InGaZnO₄ of low density (4.75 g/cm³)", "defect": "none", "method": "Plane-wave PAW DFT in VASP 6.6.1, with the potentials In_d, Ga_d_GW, Zn, O and H, at 450 eV, in a periodic amorphous cell of about 72 metal atoms, made self-consistent at the one k-point (¼, ¼, ¼). Each run begins with a rough one in PBEsol, which in a charged cell gives a BRMIX warning, as it starts from neutral atoms. Every run is a single point at a structure that r²SCAN relaxed in our DFT code, in a cell that a learned potential had quenched. r²SCAN and LAK are meta-GGAs, and HSE06 is a screened hybrid. A quadrupole coupling, as NMR sees it, is C_Q = eQV_zz/h, where V_zz is the largest principal value in size of the electric field gradient at the nucleus, with the atoms at rest and no spin. η is that tensor's asymmetry, from 0 to 1, and near 1 the sign of C_Q means little. Q is 2.85783 for ²H, −25.58 for ¹⁷O, 772 for ¹¹⁵In, 107 for ⁷¹Ga and 122 for ⁶⁷Zn, in mb (Pyykkö, Mol. Phys. 116, 1328, 2018), the last good to 8%. The cores are frozen, so their polarisation is left out. Semicore r²SCAN frees the s and p shells under the metals' d shells, with their _sv_GW potentials at 520 eV. In, Ga and Zn count as bonded to O within 2.65, 2.35 and 2.5 Å, and to H within 2.45, 2.2 and 2.25, and H to O within 1.3.", "film's_making": "The film is modelled by 8 cubic, periodic and stoichiometric cells of 168 atoms, with no surface and no hydrogen of their own. A learned potential cooled each from a melt, at 10 K/ps from 1,900 to 700 K, in a swollen box that it then released, which left it less dense, with wider voids. r²SCAN relaxed the cells to zero pressure, though a cube keeps a shear stress of about 1 GPa, and aged them: it put a vacancy (neutral, and +2) or a proton at each O, or a hydride beside each metal atom, relaxed, undid that and relaxed again, and kept any form that was over 0.04 eV lower with no O–O or metal–metal bond. A wider search can still find lower ones. A sputtered or ALD film isn't made so, and its structure may differ.", "known_errors": "Against PySCF's r²SCAN with all electrons in 11 small molecules, the gradients at In, Ga and Zn were on average 10 to 12% too small with the usual potentials, and 2 to 4% with semicore ones, which free the next s and p shells. With either they were about 4% too small at O, and 3% too large at H. In four cells of amorphous InGaZnO₄, semicore potentials raised In's by 10%, Ga's by 9% and Zn's by 4%. No value here is corrected for that. In five defects' cells with the usual potentials, a cutoff of 600 eV or four k-points moved an element's in r²SCAN by under 1% on average. No larger cell was tried, and no second code has repeated a film.", "lab_check": "Against seven measured couplings of Zn, Ga and O in crystalline oxides and hydroxides, r²SCAN's median miss was 20%, which misses our bar of 15%, LAK's 20% and HSE06's 18%. r²SCAN's were 20 to 26% too small at three Ga, 43% at the one Zn, and up to 17% too large at three O. With semicore potentials, which we tried afterwards, its median miss was 18%. We found none at In or H, or in a film.", "series": "Quadrupole couplings: perfect cells of amorphous InGaZnO₄ of low density (4.75 g/cm³)", "cell": {"name": "cell 6", "atoms": "In24 Ga24 Zn24 O96", "side_Å": 13.84, "film's_density_g/cm³": 4.75}, "¹¹⁵In": {"columns": "the atom (and its neighbours), its shortest and longest bonds in Å, C_Q in MHz in r²SCAN, LAK, HSE06 and semicore r²SCAN, and η in r²SCAN", "rows": ["0 (5 O) 2.10 2.18 243 240 257 271 0.53", "1 (5 O) 2.07 2.45 336 330 355 379 0.38", "2 (5 O) 2.00 2.43 -343 -340 -363 -366 0.60", "3 (5 O) 2.06 2.37 -171 -170 -182 -188 0.85", "4 (5 O) 2.09 2.16 203 199 215 227 0.89", "5 (4 O) 2.00 2.12 -250 -246 -268 -269 0.78", "6 (5 O) 2.05 2.29 254 250 268 287 0.35", "7 (6 O) 2.09 2.41 242 239 254 248 0.89", "8 (5 O) 2.01 2.34 -224 -221 -234 -234 0.76", "9 (5 O) 2.09 2.18 118 115 124 138 0.39", "10 (4 O) 2.01 2.12 290 286 308 314 0.92", "11 (5 O) 2.04 2.23 -143 -144 -152 -157 0.44", "12 (5 O) 2.06 2.30 -148 -148 -159 -165 0.08", "13 (4 O) 2.03 2.08 -100 -98 -107 -108 0.94", "14 (6 O) 2.10 2.25 -159 -157 -166 -163 0.28", "15 (6 O) 2.10 2.31 -230 -226 -242 -236 0.76", "16 (5 O) 2.05 2.41 -257 -254 -272 -283 0.94", "17 (6 O) 2.08 2.64 -212 -210 -224 222 0.98", "18 (5 O) 2.04 2.20 -153 -150 -163 -173 0.40", "19 (5 O) 2.04 2.34 -204 -202 -214 229 0.96", "20 (5 O) 2.08 2.24 141 140 147 164 0.55", "21 (6 O) 2.05 2.42 362 358 381 407 0.37", "22 (5 O) 2.05 2.15 162 160 172 170 0.86", "23 (5 O) 2.06 2.26 318 313 336 362 0.89"], "mean_size_of_C_Q_MHz": {"all": {"r²SCAN": 219, "LAK": 216, "HSE06": 232, "semicore r²SCAN": 240}, "the 3 with 4 O": {"r²SCAN": 213, "LAK": 210, "HSE06": 228, "semicore r²SCAN": 230}, "the 16 with 5 O": {"r²SCAN": 214, "LAK": 211, "HSE06": 226, "semicore r²SCAN": 237}, "the 5 with 6 O": {"r²SCAN": 241, "LAK": 238, "HSE06": 254, "semicore r²SCAN": 255}}}, "⁷¹Ga": {"columns": "the atom (and its neighbours), its shortest and longest bonds in Å, C_Q in MHz in r²SCAN, LAK, HSE06 and semicore r²SCAN, and η in r²SCAN", "rows": ["24 (4 O) 1.81 1.90 18.4 18.5 19.2 20.1 0.28", "25 (4 O) 1.82 1.85 10.1 10.2 10.4 11.4 0.54", "26 (4 O) 1.85 1.88 19.7 19.5 20.3 21.4 0.58", "27 (4 O) 1.81 1.89 -18.0 -17.9 -18.8 -19.7 0.16", "28 (5 O) 1.85 2.02 -10.4 -10.4 -10.8 -11.2 0.44", "29 (5 O) 1.83 2.12 -17.6 -17.9 -18.5 -19.5 0.70", "30 (4 O) 1.83 1.89 -18.2 -18.3 -19.1 -19.4 0.77", "31 (4 O) 1.81 1.90 -12.9 -12.9 -13.5 -13.7 0.84", "32 (4 O) 1.80 1.90 -18.2 -18.2 -18.9 -19.6 0.08", "33 (4 O) 1.78 1.96 -27.8 -27.9 -29.2 -30.8 0.86", "34 (4 O) 1.85 1.88 9.9 10.0 10.4 11.1 0.74", "35 (4 O) 1.82 1.91 16.8 16.8 17.4 18.3 0.42", "36 (4 O) 1.79 1.89 -25.1 -25.2 -26.3 -27.2 0.56", "37 (4 O) 1.83 1.87 17.2 17.0 17.6 18.6 0.35", "38 (4 O) 1.81 1.91 -15.4 -15.6 -16.2 -16.7 0.72", "39 (4 O) 1.81 1.91 17.9 17.8 18.5 19.5 0.73", "40 (4 O) 1.80 1.89 -21.1 -21.3 -22.2 -23.2 0.22", "41 (4 O) 1.80 1.86 15.4 15.3 15.8 16.5 0.64", "42 (4 O) 1.81 1.91 14.7 14.6 -15.2 -16.4 1.00", "43 (4 O) 1.83 1.93 23.1 23.2 24.1 24.9 0.69", "44 (4 O) 1.82 1.95 -23.0 -23.0 -24.1 -25.1 0.27", "45 (4 O) 1.80 1.91 -24.9 -24.9 -26.1 -27.6 0.67", "46 (4 O) 1.83 1.87 9.6 9.6 10.1 10.7 0.81", "47 (4 O) 1.78 1.89 -18.7 -18.6 -19.5 -20.5 0.21"], "mean_size_of_C_Q_MHz": {"all": {"r²SCAN": 17.7, "LAK": 17.7, "HSE06": 18.4, "semicore r²SCAN": 19.3}, "the 22 with 4 O": {"r²SCAN": 18.0, "LAK": 18.0, "HSE06": 18.8, "semicore r²SCAN": 19.7}}}, "⁶⁷Zn": {"columns": "the atom (and its neighbours), its shortest and longest bonds in Å, C_Q in MHz in r²SCAN, LAK, HSE06 and semicore r²SCAN, and η in r²SCAN", "rows": ["48 (3 O) 1.83 2.06 -42.7 -42.5 -45.7 -45.0 0.95", "49 (4 O) 1.92 2.01 24.4 24.8 24.8 25.2 0.86", "50 (4 O) 1.85 2.05 -32.2 -32.3 -34.0 -33.4 0.90", "51 (4 O) 1.88 2.03 -17.1 -17.4 -17.7 -17.1 0.94", "52 (3 O) 1.80 1.97 52.0 52.3 53.0 54.6 0.79", "53 (3 O) 1.88 1.93 52.3 53.3 53.0 54.1 0.25", "54 (5 O) 1.98 2.22 17.4 17.7 17.5 18.0 0.77", "55 (4 O) 1.86 2.08 -23.8 -23.9 -25.3 -23.4 0.47", "56 (3 O) 1.84 1.99 50.7 51.5 51.5 52.8 0.60", "57 (4 O) 1.91 2.12 -25.4 -25.7 -26.7 24.9 0.96", "58 (4 O) 1.91 1.99 18.7 18.8 -18.9 20.3 0.95", "59 (4 O) 1.95 2.02 -11.5 -11.6 -12.0 -11.8 0.79", "60 (4 O) 1.90 2.07 22.9 23.4 23.4 22.8 0.64", "61 (5 O) 1.95 2.35 -21.5 -21.8 -22.5 -21.7 0.43", "62 (4 O) 1.95 2.12 26.0 26.5 26.6 27.3 0.64", "63 (4 O) 1.95 2.01 31.3 31.9 31.5 32.9 0.32", "64 (4 O) 1.91 2.08 -18.8 -19.1 -19.8 -19.8 0.51", "65 (4 O) 1.89 2.48 41.9 42.6 42.5 43.7 0.34", "66 (4 O) 1.87 2.07 23.7 24.0 24.5 24.3 0.96", "67 (4 O) 1.92 2.15 26.7 27.2 27.7 27.6 0.75", "68 (4 O) 1.90 2.10 27.6 28.1 28.1 28.2 0.46", "69 (4 O) 1.94 2.00 9.9 10.2 10.3 10.5 0.52", "70 (4 O) 1.92 2.05 21.1 21.4 21.4 21.3 0.65", "71 (4 O) 1.94 2.11 -21.5 -21.8 -22.4 22.7 0.92"], "mean_size_of_C_Q_MHz": {"all": {"r²SCAN": 27.6, "LAK": 27.9, "HSE06": 28.4, "semicore r²SCAN": 28.5}, "the 4 with 3 O": {"r²SCAN": 49.4, "LAK": 49.9, "HSE06": 50.8, "semicore r²SCAN": 51.7}, "the 18 with 4 O": {"r²SCAN": 23.6, "LAK": 23.9, "HSE06": 24.3, "semicore r²SCAN": 24.3}}}, "¹⁷O": {"columns": "the atom (and its neighbours), its shortest and longest bonds in Å, C_Q in MHz in r²SCAN, LAK, HSE06 and semicore r²SCAN, and η in r²SCAN", "rows": ["72 (In2Zn2) 2.00 2.23 -2.55 -2.45 -2.58 -2.52 0.40", "73 (InGaZn2) 1.89 2.41 -2.87 -2.75 -2.91 -2.87 0.32", "74 (In2Ga) 1.89 2.15 5.33 4.88 5.63 5.33 0.61", "75 (InGaZn) 1.80 2.10 -4.30 -4.05 -4.46 -4.30 0.71", "76 (Ga2Zn) 1.80 2.03 3.88 3.64 3.97 3.89 0.90", "77 (In3) 2.01 2.11 4.96 4.58 5.20 4.93 0.41", "78 (In2Zn2) 1.88 2.28 2.29 2.10 2.44 2.28 0.33", "79 (InZn2) 1.86 2.00 4.71 4.29 4.96 4.71 0.77", "80 (In3) 2.06 2.18 2.95 2.64 3.19 2.96 0.71", "81 (In3Zn) 2.02 2.16 1.74 1.63 -1.84 1.72 0.97", "82 (InGaZn) 1.82 2.07 4.60 4.18 4.84 4.62 0.46", "83 (InGaZn2) 1.85 2.42 2.59 2.29 2.70 2.60 0.16", "84 (InGa2Zn) 1.84 2.35 -3.54 -3.34 -3.67 -3.55 0.46", "85 (In2Zn2) 1.99 2.19 -2.01 -1.86 -2.23 -2.01 0.49", "86 (Ga2Zn) 1.80 2.12 5.33 4.95 5.52 5.35 0.96", "87 (GaZn2) 1.83 2.02 4.66 4.39 4.68 4.65 0.48", "88 (InGaZn) 1.85 2.05 5.07 4.68 5.29 5.08 0.50", "89 (InGa2) 1.83 2.23 5.57 5.14 5.77 5.59 0.34", "90 (InZn2) 1.92 2.12 4.45 4.32 4.45 4.42 0.39", "91 (InGaZn) 1.82 2.20 5.74 5.34 6.00 5.74 0.61", "92 (In2Zn) 1.92 2.18 3.97 3.64 4.20 3.97 0.65", "93 (InGa2) 1.86 2.12 5.10 4.73 5.24 5.10 0.26", "94 (In2GaZn) 2.02 2.30 -2.56 2.35 -2.68 -2.53 0.99", "95 (InGaZn) 1.85 2.04 5.35 4.90 5.52 5.31 0.79", "96 (In3) 2.08 2.11 4.30 4.04 4.42 4.30 0.18", "97 (InGaZn) 1.82 2.15 3.87 3.69 4.03 3.88 0.15", "98 (Ga3) 1.84 1.96 5.22 4.84 5.41 5.25 0.42", "99 (Ga3) 1.87 1.90 5.79 5.34 6.03 5.80 0.05", "100 (In2GaZn) 2.08 2.12 2.87 2.54 3.08 2.87 0.48", "101 (In2Ga) 1.84 2.21 6.22 5.70 6.49 6.23 0.34", "102 (In2GaZn) 1.88 2.45 -4.33 -4.17 -4.49 -4.34 0.85", "103 (In3) 2.05 2.15 5.31 4.81 5.66 5.31 0.60", "104 (InGa2) 1.82 2.26 5.54 5.10 5.73 5.55 0.42", "105 (Ga2Zn) 1.83 2.07 -4.98 -4.59 -5.23 -5.01 0.86", "106 (InGaZn) 1.81 2.09 4.52 4.17 4.73 4.51 0.33", "107 (In2Ga2) 1.89 2.34 1.75 1.51 1.90 1.74 0.55", "108 (InZn3) 1.96 2.15 -1.73 -1.62 -1.88 -1.73 0.41", "109 (GaZn3) 1.90 2.07 -3.22 -3.12 -3.31 -3.22 0.88", "110 (Zn3) 1.84 1.96 4.64 4.19 4.80 4.64 0.45", "111 (In2Zn) 1.89 2.23 5.15 4.83 5.23 5.15 0.62", "112 (InGa2) 1.87 2.05 6.75 6.29 6.97 6.73 0.03", "113 (GaZn2) 1.78 2.01 4.90 4.44 5.00 4.89 0.70", "114 (In2Ga) 1.81 2.31 -4.36 -4.09 -4.47 -4.35 0.85", "115 (In2Ga) 1.83 2.14 5.52 5.12 5.79 5.52 0.41", "116 (InGa2) 1.83 2.10 4.65 4.23 4.87 4.64 0.64", "117 (In3) 2.01 2.13 4.47 4.02 4.68 4.43 0.64", "118 (InGaZn) 1.86 2.21 3.83 3.55 3.95 3.83 0.73", "119 (GaZn2) 1.81 1.99 5.40 4.88 5.58 5.40 0.44", "120 (In2Zn) 1.94 2.11 5.61 5.17 5.85 5.59 0.49", "121 (InGa2) 1.88 2.13 4.15 3.96 4.27 4.15 0.53", "122 (In2Zn2) 2.00 2.15 -2.79 -2.67 -2.87 -2.78 0.60", "123 (In2Zn2) 1.98 2.16 2.11 1.95 2.23 2.11 0.70", "124 (Ga2Zn) 1.83 2.05 4.95 4.70 5.05 4.96 0.56", "125 (In2Zn) 1.91 2.19 4.11 3.69 4.42 4.12 0.65", "126 (InGa2) 1.83 2.10 5.36 4.96 5.59 5.37 0.35", "127 (Ga2Zn) 1.85 2.00 4.80 4.45 4.97 4.80 0.66", "128 (InGaZn2) 1.84 2.25 -2.73 -2.57 -2.82 -2.73 0.22", "129 (In2Ga2) 1.88 2.41 -3.04 -3.03 -3.04 -3.05 0.86", "130 (In2Ga) 1.80 2.29 -5.04 -4.77 -5.20 -5.03 0.68", "131 (In2GaZn) 1.85 2.48 3.02 2.77 3.22 3.02 0.56", "132 (In2Ga) 1.81 2.10 4.39 3.97 4.62 4.39 0.82", "133 (Ga2Zn) 1.84 1.95 4.89 4.57 4.94 4.88 0.41", "134 (In3Zn) 1.97 2.37 2.88 2.63 3.01 2.85 0.53", "135 (In2Ga) 1.89 2.09 4.02 3.63 4.29 4.03 0.65", "136 (In2Zn) 2.00 2.09 4.77 4.38 4.97 4.75 0.14", "137 (InGaZn) 1.85 2.09 -4.01 -3.66 -4.26 -4.02 0.97", "138 (In3Zn) 1.99 2.19 2.74 2.61 2.80 2.72 0.34", "139 (InGaZn) 1.85 2.02 5.51 4.96 5.78 5.53 0.37", "140 (InGaZn) 1.85 2.13 5.13 -4.85 5.32 5.13 0.98", "141 (Ga2Zn) 1.81 1.99 4.87 4.49 5.05 4.88 0.66", "142 (In2Zn) 1.90 2.10 4.98 4.68 5.15 4.97 0.71", "143 (InGa2) 1.85 2.20 5.25 4.91 5.41 5.26 0.28", "144 (In3Zn) 1.90 2.24 1.86 1.82 1.87 1.82 0.41", "145 (InGaZn) 1.81 2.06 6.36 5.83 6.59 6.36 0.24", "146 (Ga2Zn) 1.83 2.01 5.85 5.48 6.01 5.86 0.56", "147 (InGa2Zn) 1.86 2.41 2.81 2.65 2.90 2.80 0.32", "148 (Ga2Zn) 1.86 1.95 5.75 5.32 5.94 5.76 0.27", "149 (GaZn2) 1.80 2.01 4.03 3.78 4.08 4.03 0.47", "150 (InGaZn) 1.82 2.07 5.48 5.15 5.66 5.48 0.02", "151 (InGaZn) 1.89 2.09 4.15 3.95 4.19 4.14 0.29", "152 (InGa2) 1.83 2.04 5.55 5.15 5.79 5.55 0.52", "153 (InZn2) 1.92 2.05 5.46 5.00 5.66 5.44 0.49", "154 (InGaZn) 1.79 2.21 4.67 4.38 4.79 4.67 0.56", "155 (In3Ga) 1.88 2.64 1.33 1.21 1.38 1.33 0.66", "156 (InGaZn) 1.78 2.13 5.27 4.95 5.38 5.25 0.54", "157 (In3) 2.03 2.15 5.92 5.41 6.20 5.91 0.27", "158 (InGa2) 1.84 2.08 5.72 5.28 5.93 5.72 0.78", "159 (Ga2Zn) 1.85 2.08 4.85 4.53 5.00 4.87 0.57", "160 (InGaZn2) 1.91 2.34 -2.23 -2.12 -2.29 -2.24 0.74", "161 (Ga2Zn) 1.85 1.91 5.96 5.54 6.14 5.97 0.33", "162 (Ga2Zn) 1.82 1.94 6.01 5.54 6.21 6.02 0.32", "163 (InZn3) 1.83 2.43 -3.52 -3.28 -3.58 -3.54 0.63", "164 (In3) 2.08 2.12 3.43 3.15 3.61 3.45 0.74", "165 (Zn4) 1.90 2.03 1.84 1.72 1.87 1.83 0.10", "166 (InGaZn) 1.82 2.05 4.36 3.90 4.61 4.37 0.71", "167 (Ga2Zn) 1.82 1.94 5.25 4.83 5.45 5.27 0.55"], "mean_size_of_C_Q_MHz": {"all": {"r²SCAN": 4.32, "LAK": 4.0, "HSE06": 4.48, "semicore r²SCAN": 4.31}, "the 70 with 3 metals": {"r²SCAN": 4.96, "LAK": 4.59, "HSE06": 5.15, "semicore r²SCAN": 4.96}, "the 26 with 4 metals": {"r²SCAN": 2.57, "LAK": 2.41, "HSE06": 2.68, "semicore r²SCAN": 2.57}}}, "run_times": ["r²SCAN ground state, with core levels and field gradients, in VASP (168 atoms): 1,453 s on 16 vCPUs (Intel Xeon).", "LAK ground state, with core levels and field gradients, in VASP (168 atoms): 980 s on 16 vCPUs (AMD EPYC).", "HSE06 ground state, with core levels and field gradients, in VASP (168 atoms): 4,156 s on 16 vCPUs (Intel Xeon).", "semicore r²SCAN ground state, with core levels and field gradients, in VASP (168 atoms): 4,243 s on 16 vCPUs (AMD EPYC)."]}